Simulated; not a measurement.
{"material": "amorphous Zr₀.₆Ge₀.₄O₂ on Si", "family": "amorphous insulators on silicon, germanium and other cubic channels", "design": {"channel": "Si", "host": "Zr", "guest": "Ge", "share": 0.4, "nitrogen": 0}, "what": "one cell of amorphous Zr₀.₆Ge₀.₄O₂", "formula": "Zr21Ge14O70", "method": "Quenched from the melt with the learned potential PET-MAD, which also gave the vibrations, and relaxed with its cell in r²SCAN (our DFT code). The gap with vibrations is from one snapshot, so its difference from the gap at rest is noisy. A gap is at Γ. It passes over one filled level for every 20 anions, and up to as many empty ones that are spread over fewer than ten atoms. The optical permittivity is from r²SCAN in VASP.", "check_against_measurements": {"summary": "This method failed its check, against internal photoemission from one group on 12 channels and photoemission from seven groups on silicon. Between channels, a change in the insulator's conduction edge over the channel's valence edge was 0.68 eV off (root mean square), where 0.5 was allowed and predicting no change gives 0.70. A change of insulator was 0.69 eV off for electrons, against 0.64, and 0.87 for holes, against 0.92. Without silica, both were about twice as far off as predicting no change. Against internal photoemission, the conduction edges of insulators other than silica lay 0.5 eV too low on silicon, on average, and 0.5 eV too high on germanium. Barriers for holes were 0.7 eV too high on average, and Al₂O₃'s and HfO₂'s on silicon 0.9 to 2.3 eV too high. Nine of the alloy channels weren't compared, SiGe among them. The channel's gap, which the barrier for electrons subtracts, is unchecked, as are the density, the permittivity and the bonds.", "properties": {}}, "caveats": ["By our own rule, a cell is partly crystallised if its cations' strongest Bragg peak is over half a perfect crystal's. Glassy ones have 0.15 to 0.4 of it, and some lie between.", "The hybrid's gaps of these glasses can miss those of real films by about 2 eV either way. Silica's is 9.9 eV against a measured 8.9 (Afanas'ev and Stesmans, 2000)."], "quench_ps": 14.7, "partly_crystallised": false, "density_g_cm3": 4.35, "optical_permittivity_zz": 3.505, "gap_ev": {"r2scan": 4.336, "hse06": 5.455, "dielectric_dependent_pbe0": 6.557, "dielectric_dependent_pbe0_with_vibrations": 6.299}, "cations": {"Ge": {"anions_around": 4.071, "median_bond_angstrom": 1.75}, "Zr": {"anions_around": 5.952, "median_bond_angstrom": 2.106}}, "largest_force_left_ev_angstrom": 0.06, "structure_from_learned_potential": {"lattice_angstrom": [[11.566, 0.0, 0.0], [0.0, 11.566, 0.0], [0.0, 0.0, 11.566]], "sites_fractional": [["O", 0.3987, 0.1772, 0.5261], ["Ge", 0.154, 0.1526, 0.2439], ["Zr", 0.3904, 0.0128, 0.5864], ["O", 0.6352, 0.2092, 0.5768], ["Ge", 0.3892, 0.8695, 0.0887], ["O", 0.9872, 0.4615, 0.1453], ["O", 0.6702, 0.4993, 0.1569], ["Ge", 0.8209, 0.5475, 0.3968], ["O", 0.4554, 0.859, 0.6749], ["O", 0.7239, 0.2791, 0.2121], ["Zr", 0.5599, 0.1259, 0.8836], ["O", 0.7882, 0.0708, 0.4323], ["O", 0.7983, 0.4624, 0.9533], ["Zr", 0.4892, 0.2732, 0.6466], ["O", 0.3863, 0.9256, 0.4397], ["O", 0.1709, 0.056, 0.8314], ["O", 0.2011, 0.6684, 0.9655], ["O", 0.2261, 0.9978, 0.6107], ["O", 0.5971, 0.9651, 0.8616], ["Zr", 0.2563, 0.0917, 0.9699], ["O", 0.9867, 0.6038, 0.3838], ["O", 0.9597, 0.6298, 0.7652], ["Zr", 0.5684, 0.6275, 0.0699], ["O", 0.1992, 0.8116, 0.7644], ["O", 0.5418, 0.6791, 0.2427], ["O", 0.4305, 0.4698, 0.3287], ["O", 0.9064, 0.8602, 0.3915], ["Zr", 0.0829, 0.5719, 0.0374], ["O", 0.6012, 0.0761, 0.2157], ["O", 0.8727, 0.4269, 0.3217], ["O", 0.1751, 0.5445, 0.1927], ["Zr", 0.6638, 0.4105, 0.8315], ["Zr", 0.2734, 0.6672, 0.8154], ["Zr", 0.5838, 0.4006, 0.2865], ["O", 0.4348, 0.6955, 0.8584], ["O", 0.3109, 0.4802, 0.8533], ["O", 0.7324, 0.5508, 0.755], ["O", 0.1812, 0.2518, 0.4872], ["Zr", 0.4217, 0.3994, 0.9819], ["O", 0.313, 0.9244, 0.9729], ["Zr", 0.2714, 0.8886, 0.3219], ["O", 0.5017, 0.2571, 0.34], ["O", 0.0796, 0.4461, 0.9147], ["O", 0.5185, 0.8065, 0.0419], ["O", 0.3863, 0.396, 0.5619], ["O", 0.7805, 0.6638, 0.3057], ["Zr", 0.4551, 0.1582, 0.1946], ["Ge", 0.7046, 0.0804, 0.5562], ["O", 0.1642, 0.0272, 0.3242], ["O", 0.1794, 0.305, 0.7237], ["Zr", 0.837, 0.622, 0.8869], ["Ge", 0.1497, 0.9456, 0.7284], ["O", 0.5623, 0.4966, 0.9413], ["O", 0.3233, 0.6871, 0.4056], ["Zr", 0.3312, 0.3099, 0.4158], ["Zr", 0.0632, 0.4442, 0.3067], ["O", 0.0017, 0.9497, 0.6961], ["Ge", 0.828, 0.1825, 0.939], ["O", 0.3218, 0.7716, 0.185], ["O", 0.0515, 0.7498, 0.5446], ["Zr", 0.3283, 0.5989, 0.2561], ["Zr", 0.5665, 0.7998, 0.8475], ["O", 0.2053, 0.5901, 0.6541], ["O", 0.0288, 0.4259, 0.559], ["O", 0.4651, 0.1145, 0.7348], ["Zr", 0.0144, 0.5963, 0.6116], ["Ge", 0.8097, 0.957, 0.3341], ["O", 0.0709, 0.2745, 0.2746], ["O", 0.5977, 0.9715, 0.543], ["Ge", 0.9301, 0.0801, 0.7116], ["O", 0.6675, 0.4909, 0.4237], ["O", 0.9782, 0.1969, 0.6299], ["Zr", 0.8268, 0.4062, 0.1283], ["Ge", 0.7317, 0.1319, 0.1718], ["O", 0.8475, 0.0427, 0.2138], ["Ge", 0.5751, 0.8268, 0.5886], ["Ge", 0.0917, 0.2938, 0.5984], ["Ge", 0.0174, 0.7577, 0.3988], ["O", 0.6022, 0.4126, 0.6633], ["O", 0.6157, 0.731, 0.4757], ["O", 0.6859, 0.7034, 0.9422], ["O", 0.4762, 0.6118, 0.6045], ["Ge", 0.6509, 0.7384, 0.3262], ["O", 0.7183, 0.1063, 0.0187], ["O", 0.2955, 0.2162, 0.2604], ["Zr", 0.3284, 0.5658, 0.5326], ["O", 0.6581, 0.7532, 0.6932], ["O", 0.4384, 0.1259, 0.0075], ["O", 0.7192, 0.2389, 0.8464], ["O", 0.9315, 0.11, 0.8614], ["Ge", 0.1968, 0.377, 0.8537], ["O", 0.7862, 0.0483, 0.679], ["O", 0.8868, 0.2626, 0.0479], ["O", 0.9403, 0.6606, 0.0169], ["O", 0.2725, 0.282, 0.9497], ["O", 0.4126, 0.5479, 0.0932], ["O", 0.1488, 0.112, 0.098], ["O", 0.2253, 0.4681, 0.3958], ["Zr", 0.6469, 0.5705, 0.5993], ["O", 0.3746, 0.9856, 0.1931], ["O", 0.5051, 0.3076, 0.8406], ["O", 0.8312, 0.5848, 0.5453], ["O", 0.4927, 0.3193, 0.121], ["O", 0.1268, 0.7895, 0.3067], ["O", 0.6828, 0.8819, 0.2974]]}, "structure_after_r2scan": {"lattice_angstrom": [[11.574, 0.176, -0.163], [0.176, 11.667, -0.288], [-0.163, -0.288, 11.468]], "sites_fractional": [["O", 0.3883, 0.1657, 0.5349], ["Ge", 0.1492, 0.1632, 0.2192], ["Zr", 0.3957, 0.0013, 0.5849], ["O", 0.6289, 0.2031, 0.5695], ["Ge", 0.3841, 0.8746, 0.0903], ["O", 0.9818, 0.4834, 0.1558], ["O", 0.6661, 0.4939, 0.1634], ["Ge", 0.8122, 0.5443, 0.402], ["O", 0.4626, 0.8561, 0.6754], ["O", 0.7271, 0.2777, 0.2114], ["Zr", 0.5695, 0.1198, 0.8848], ["O", 0.7888, 0.067, 0.4382], ["O", 0.8, 0.468, 0.9632], ["Zr", 0.4906, 0.2685, 0.6497], ["O", 0.4023, 0.9353, 0.4254], ["O", 0.2036, 0.0544, 0.7887], ["O", 0.1973, 0.6712, 0.974], ["O", 0.2322, 0.9515, 0.5707], ["O", 0.5942, 0.956, 0.8724], ["Zr", 0.2626, 0.0915, 0.9471], ["O", 0.9978, 0.611, 0.3948], ["O", 0.9653, 0.6204, 0.7701], ["Zr", 0.5749, 0.6224, 0.0737], ["O", 0.1842, 0.8126, 0.7652], ["O", 0.5378, 0.6888, 0.2444], ["O", 0.4355, 0.4914, 0.3309], ["O", 0.9008, 0.8531, 0.3936], ["Zr", 0.0848, 0.5817, 0.0535], ["O", 0.603, 0.0792, 0.2021], ["O", 0.877, 0.4283, 0.3266], ["O", 0.1832, 0.552, 0.2083], ["Zr", 0.6704, 0.4065, 0.835], ["Zr", 0.2583, 0.6679, 0.8175], ["Zr", 0.572, 0.3975, 0.2868], ["O", 0.4213, 0.6966, 0.8439], ["O", 0.3038, 0.4803, 0.8559], ["O", 0.7425, 0.536, 0.7566], ["O", 0.1641, 0.2305, 0.4945], ["Zr", 0.4227, 0.4006, 0.9771], ["O", 0.3108, 0.925, 0.9689], ["Zr", 0.2623, 0.9099, 0.3261], ["O", 0.4913, 0.2598, 0.3403], ["O", 0.0802, 0.4483, 0.9342], ["O", 0.5085, 0.799, 0.0426], ["O", 0.3885, 0.3843, 0.5595], ["O", 0.7754, 0.6572, 0.3094], ["Zr", 0.4523, 0.1602, 0.1895], ["Ge", 0.705, 0.0761, 0.5604], ["O", 0.1547, 0.0428, 0.3024], ["O", 0.1593, 0.3175, 0.7223], ["Zr", 0.8394, 0.6201, 0.8916], ["Ge", 0.1538, 0.9371, 0.6967], ["O", 0.5612, 0.4953, 0.9386], ["O", 0.3153, 0.6793, 0.4125], ["Zr", 0.3098, 0.286, 0.4279], ["Zr", 0.0663, 0.4529, 0.3153], ["O", 0.0089, 0.9716, 0.6637], ["Ge", 0.8411, 0.1822, 0.9425], ["O", 0.3149, 0.7881, 0.1896], ["O", 0.0435, 0.7583, 0.5637], ["Zr", 0.3405, 0.618, 0.2516], ["Zr", 0.5566, 0.7933, 0.8551], ["O", 0.2055, 0.5866, 0.6492], ["O", 0.0243, 0.429, 0.5387], ["O", 0.4802, 0.1076, 0.7318], ["Zr", 0.0162, 0.5991, 0.6119], ["Ge", 0.809, 0.9535, 0.3346], ["O", 0.0681, 0.2847, 0.2618], ["O", 0.6068, 0.9626, 0.5538], ["Ge", 0.9327, 0.0944, 0.7068], ["O", 0.6688, 0.4838, 0.4274], ["O", 0.9542, 0.2193, 0.6333], ["Zr", 0.83, 0.408, 0.1372], ["Ge", 0.7357, 0.1305, 0.1718], ["O", 0.8472, 0.0353, 0.2178], ["Ge", 0.5891, 0.8224, 0.6003], ["Ge", 0.0732, 0.2989, 0.5936], ["Ge", 0.0219, 0.7627, 0.4137], ["O", 0.6011, 0.4063, 0.6678], ["O", 0.6191, 0.7275, 0.4809], ["O", 0.6807, 0.6957, 0.9466], ["O", 0.4811, 0.6005, 0.6], ["Ge", 0.6501, 0.742, 0.3324], ["O", 0.7364, 0.1033, 0.0155], ["O", 0.2903, 0.2185, 0.2535], ["Zr", 0.3315, 0.5549, 0.5265], ["O", 0.6624, 0.7418, 0.706], ["O", 0.439, 0.1249, 0.9982], ["O", 0.7278, 0.2378, 0.8523], ["O", 0.9488, 0.1161, 0.8598], ["Ge", 0.1906, 0.3807, 0.8576], ["O", 0.7877, 0.0562, 0.6877], ["O", 0.8982, 0.2677, 0.0526], ["O", 0.9419, 0.6711, 0.0206], ["O", 0.2764, 0.2819, 0.9393], ["O", 0.4168, 0.5523, 0.089], ["O", 0.1497, 0.1202, 0.0713], ["O", 0.2236, 0.4436, 0.4101], ["Zr", 0.6485, 0.5596, 0.6038], ["O", 0.3731, 0.9965, 0.1909], ["O", 0.5112, 0.3027, 0.8423], ["O", 0.8314, 0.5876, 0.5496], ["O", 0.4875, 0.3212, 0.1214], ["O", 0.1283, 0.8051, 0.3277], ["O", 0.6803, 0.8813, 0.2998]]}, "run_times": ["r²SCAN and HSE06 on the channel's crystal in our DFT code (8 atoms): 26 s on 16 vCPUs (Intel Xeon).", "melt, quench and vibrations of the glass with PET-MAD, 6 runs (105 atoms): 1,960 to 2,184 s each on 4 vCPUs (AMD EPYC).", "r²SCAN relaxation of the glass in our DFT code, 6 runs (105 atoms): 187 to 581 s each on 16 vCPUs (AMD EPYC, Intel Xeon).", "levels of the glass in our DFT code, once with HSE06 and twice with dielectric-dependent PBE0, 6 runs (105 atoms): 316 to 490 s each on 16 vCPUs (AMD EPYC).", "melt and quench of the insulator on the channel with PET-MAD, 10 runs (224 atoms): 482 to 1,218 s each on 16 vCPUs (AMD EPYC, Intel Xeon).", "r²SCAN relaxation of the stack in our DFT code, 10 runs (224 atoms): 126 to 474 s each on 16 vCPUs (AMD EPYC, Intel Xeon)."]}